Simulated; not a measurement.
{"subject": "a clean grain boundary", "material": "Ag (fcc)", "boundary": "Σ9 (114)[1-10] symmetric tilt boundary", "method": "Plane-wave PAW DFT in our DFT code, at 0 K, without vibrations or spin–orbit coupling. The cell is a periodic bicrystal of 50 atoms, with two equivalent boundaries about 12 Å apart. r²SCAN relaxed its atoms (to 0.01 eV/Å, from a shaken start in place of the program's test for saddles) and its third vector, with the other two held at r²SCAN's bulk lattice. The boundary's energy is the bicrystal's excess over the perfect crystal, on the same k-points in the plane. The work of separation is the energy to part one boundary into two faces in the same repeat, so it has no plastic work and no larger reconstruction. The faces are as the cut leaves them, and may keep part of the boundary. r²SCAN relaxed the faces on a coarser mesh, and their energy is on the bicrystal's. The values in PBEsol and RPBE are single points on r²SCAN's structures, scaled evenly to each method's own bulk volume. The bicrystal's mesh has 120 k-points, a Gaussian smearing of 0.15 eV is extrapolated to none, and the smooth cutoff's middle is 450 eV in r²SCAN, 450 eV in PBEsol and 450 eV in RPBE. The search for lower electronic states was on for these energies.", "search": "Potentials only proposed the structures. 9,900 trials, many with annealing, varied the grains' slide and the boundary's number of atoms, in repeats of up to 2 coincidence cells. Most ran on the learned potential NEP89, and the learned potential PET-MAD ranked the best. The first two searches, which were independent, ended on the same energy. r²SCAN relaxed 3 candidates, and this is the lowest that ended soundly, or the simplest within 0.003 J/m² plus 0.7% of it. The cut is the weakest that the potential found among 36 flat and wavy ones, with the two weakest compared in r²SCAN.", "lab_check": "This sort missed its lab check, of clean boundaries in metals. The median of three of our higher-energy boundaries stood for a polycrystal. The energies were measured hot, and ours are at 0 K. Works of separation are unchecked.", "our_tests": "These are of samples from all our crystals. Of 62 boundaries searched again, about three times as long and from other seeds, 4 fell by 3 to 5% in energy and no other by over 1%. In 30, grains 1.7 times as thick changed the energy by 1.3% on average (at most 6.5%), and the excess volume by 0.03 Å (10% of its mean). Relaxing 13 again, with no symmetry and the program's own tolerances and test for saddles, left 12 within 0.5%, while one grain of the other transformed. On six, VASP's r²SCAN was within 3% of our DFT code's in the work of separation, and in the energy within 4%, or 0.003 J/m² for a twin of 0.02.", "doubts": ["Some of these results are doubtful; see the notes after them."], "geometry": {"relation": "The upper grain is the lower one turned by 180° about the boundary's normal.", "disorientation_deg": 38.9, "lower_grain's_directions": {"x": "[1-10]", "y": "[22-1]"}, "r²SCAN_lattice_constants_A": [4.105, 4.105, 4.105], "in_series": ["symmetric tilt about [1-10], at 38.9° (the tilt angle, which is 0° on (001))", "the misorientation of the (114) twin, on other planes through [1-10], at 0.0° (the plane's inclination to (114))"]}, "boundary_energy_J_m2": {"r²SCAN": 0.35, "PBEsol": 0.43, "RPBE": 0.278}, "work_of_separation_J_m2": {"r²SCAN": 1.84, "PBEsol": 2.02, "RPBE": 1.1}, "agreement": "The methods agree on the sign of the boundary's energy, and span 43% of r²SCAN's value. The methods agree on the sign of the work of separation, and span 50% of r²SCAN's value.", "r²SCAN_plain_faces": {"about": "r²SCAN relaxed the perfect crystal's slab, 14 Å thick or more and in its smallest repeat, at the flat cut on this plane that the potential found weakest. Where the grains' planes differ, it's the mean of their two slabs. The work to those faces is the work of that cleaving less the boundary's energy.", "work_of_cleaving_the_perfect_crystal_J_m2": 2.15, "work_of_separation_to_those_faces_J_m2": 1.8}, "r²SCAN_form": {"about": "A bond joins atoms within 3.5 Å. An atom is disturbed if its nearest shells, of twelve or more atoms, lie, as a root mean square, over a tenth of the shortest bond from their places in either grain. A hole's radius is the distance from its middle to the nearest nucleus. Counts are for one boundary.", "excess_volume_A3_per_A2": 0.13, "repeat_in_coincidence_cells": 1, "repeat's_area_A2": 35.7, "the_boundary's_plane_is": "a glide plane", "disturbed_atoms_per_nm2": 39.2, "net_bonds_missing_per_nm2": 5.6, "bonds_cut_in_separation_per_nm2": 44.8, "shortest_distances_A": {"bicrystal": {"Ag–Ag": 2.76}, "bulk": {"Ag–Ag": 2.9}}, "roomiest_hole's_radius_A": {"bicrystal": 2.18, "bulk": 2.05}}, "r²SCAN_sites": {"about": "The 11 most disturbed of the boundary's unlike sites, and then the bulk's.", "columns": ["element", "height_over_the_boundary_A", "in_each_repeat", "bonds", "shortest_bond_A", "mean_bond_A", "voronoi_volume_A3", "bader_charge_e"], "rows": [["Ag", 0.64, 2, 11, 2.81, 2.87, 17.5, 0.0], ["Ag", 0.0, 2, 12, 2.78, 2.91, 17.4, -0.01], ["Ag", 1.76, 2, 12, 2.78, 2.89, 17.0, -0.01], ["Ag", 2.49, 2, 11, 2.78, 2.87, 17.4, 0.0], ["Ag", 3.45, 2, 11, 2.78, 2.85, 17.2, 0.0], ["Ag", 1.24, 2, 12, 2.81, 2.93, 17.6, 0.0], ["Ag", 2.29, 2, 13, 2.9, 3.02, 19.0, 0.02], ["Ag", 4.02, 2, 12, 2.79, 2.93, 17.7, 0.0], ["Ag", 3.7, 2, 12, 2.82, 2.91, 17.3, 0.0], ["Ag", 4.88, 2, 12, 2.79, 2.92, 17.6, 0.0], ["Ag", 4.91, 2, 12, 2.82, 2.89, 17.0, 0.0], ["Ag", "bulk", null, 12, 2.9, 2.9, 17.3, 0.0]]}, "r²SCAN_other_forms": [{"repeat_in_coincidence_cells": 1, "boundary_energy_J_m2": 0.394, "excess_volume_A3_per_A2": 0.19}, {"repeat_in_coincidence_cells": 1, "boundary_energy_J_m2": 0.402, "excess_volume_A3_per_A2": 0.21}], "r²SCAN_structure": {"about": "The relaxed bicrystal, in Cartesian Å. One boundary lies at z = 12.23, and the other at about 0.", "cell": [[2.903, 0.0, 0.0], [0.0, 12.315, 0.0], [0.0, 0.0, 24.457]], "atoms": ["Ag 0.73 4.37 0.00", "Ag 0.73 0.54 0.64", "Ag 0.73 8.20 1.24", "Ag 2.18 2.78 1.76", "Ag 2.18 5.79 2.29", "Ag 0.73 10.71 2.49", "Ag 0.73 1.01 3.45", "Ag 2.18 8.55 3.70", "Ag 0.73 3.78 4.02", "Ag 0.73 6.44 4.88", "Ag 2.18 11.33 4.91", "Ag 2.18 1.74 5.79", "Ag 0.73 9.24 6.11", "Ag 2.18 4.42 6.44", "Ag 2.18 7.15 7.32", "Ag 0.73 12.04 7.35", "Ag 0.73 2.38 8.20", "Ag 2.18 9.92 8.53", "Ag 0.73 5.15 8.78", "Ag 0.73 7.76 9.74", "Ag 2.18 0.37 9.94", "Ag 2.18 3.38 10.47", "Ag 0.73 10.28 10.99", "Ag 0.73 5.61 11.58", "Ag 0.73 1.79 12.23", "Ag 2.18 7.94 12.23", "Ag 2.18 11.77 12.87", "Ag 2.18 4.12 13.47", "Ag 0.73 9.54 13.99", "Ag 0.73 6.53 14.52", "Ag 2.18 1.61 14.72", "Ag 2.18 11.31 15.68", "Ag 0.73 3.77 15.93", "Ag 2.18 8.53 16.25", "Ag 2.18 5.88 17.11", "Ag 0.73 0.99 17.14", "Ag 0.73 10.58 18.02", "Ag 2.18 3.08 18.34", "Ag 0.73 7.89 18.67", "Ag 0.73 5.17 19.55", "Ag 2.18 0.28 19.57", "Ag 2.18 9.94 20.43", "Ag 0.73 2.39 20.76", "Ag 2.18 7.17 21.01", "Ag 2.18 4.55 21.96", "Ag 0.73 11.95 22.17", "Ag 0.73 8.93 22.69", "Ag 2.18 2.04 23.22", "Ag 2.18 6.70 23.81", "Ag 2.18 10.53 24.46"]}, "notes_on_the_results": {"doubts": ["Few or none of the search's random starts led straight to this form, so a lower one may well exist.", "The grains are distorted even in their middles (an atom's neighbours lie up to 0.18 Å from their places), so the two boundaries interact. ", "Its other forms may differ from it only in their grains' thickness."]}, "run_times": ["search for the boundary's low forms, on the learned potential NEP89 (in LAMMPS) and the learned potential PET-MAD, 4 runs: 751 to 1,026 s each on 16 vCPUs (AMD EPYC).", "r²SCAN relaxation of the bulk, in our DFT code (1 atoms): 17 s on 16 vCPUs (AMD EPYC).", "r²SCAN relaxation of one form of the boundary, with single points of it and of the perfect crystal, in our DFT code, 3 runs (50 to 58 atoms): 238 to 428 s each on 16 vCPUs (AMD EPYC, Intel Xeon).", "r²SCAN single points of the bicrystal and the perfect crystal, in our DFT code, 3 runs (50 to 58 atoms): 1,898 to 2,670 s each on 16 vCPUs (Intel Xeon).", "search for the weakest cut, on the learned potential PET-MAD (50 atoms): 39 s on 16 vCPUs (AMD EPYC).", "r²SCAN relaxation and single point of the cleaved cell, in our DFT code, 3 runs (29 to 50 atoms): 414 to 1,951 s each on 16 vCPUs (Intel Xeon).", "PBEsol relaxation of the bulk, in our DFT code (1 atoms): 20 s on 16 vCPUs (AMD EPYC).", "PBEsol single points of the bicrystal and the perfect crystal, in our DFT code (25 atoms): 440 s on 16 vCPUs (Intel Xeon).", "PBEsol single point of the cleaved cell, in our DFT code (50 atoms): 482 s on 16 vCPUs (Intel Xeon).", "RPBE relaxation of the bulk, in our DFT code (1 atoms): 13 s on 16 vCPUs (AMD EPYC).", "RPBE single points of the bicrystal and the perfect crystal, in our DFT code (25 atoms): 289 s on 16 vCPUs (AMD EPYC).", "RPBE single point of the cleaved cell, in our DFT code (50 atoms): 1,044 s on 16 vCPUs (Intel Xeon).", "search for the perfect crystal's weakest flat cut, on the learned potential PET-MAD (29 atoms): 22 s on 8 vCPUs (AMD EPYC)."]}